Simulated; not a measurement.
{"formula": "KCl", "space_group": "Fm-3m", "property": "the optical frequencies, with the atoms that move in each", "method": {"name": "lattice dynamics at Γ, starting from the crystal as relaxed in r²SCAN0", "program": "our DFT code", "run_in": "r²SCAN0", "as_run": ["Our DFT code calculated the vibrations at Γ by perturbation theory in r²SCAN0, for the relaxed crystal."], "in_general": "The harmonic frequencies at the zone centre of the primitive cell are calculated in the ground state's own method and magnetic order, for a metal or an insulator. They leave out the longitudinal shift, anharmonicity and the rest of the zone, so they can't show that a crystal is stable. Against 15 or more crystals' measurements, r²SCAN's and HSE06's highest frequency was typically 2 or 3% off, more if soft. Our DFT code gives the force constants, or VASP the forces on displaced atoms, from which our own scripts take them. The scripts impose the crystal's symmetry and the acoustic sum rule, and find the modes."}, "notes": ["Our DFT code calculated the vibrations at Γ by perturbation theory in r²SCAN0, for the relaxed crystal."], "structure": {"cell": {"a": 6.291}, "sites": [["K", "4a", 0, 0, 0], ["Cl", "4b", 0.5, 0.5, 0.5]], "relaxed_in": "r²SCAN0", "starting_structure": "a measured one from the Crystallography Open Database"}, "values": {"lowest_optical_vibration_at_Γ_in_cm⁻¹": 144, "highest_vibration_at_Γ_without_the_longitudinal_shift_in_cm⁻¹": 144}, "notes_on_the_results": {"notes": ["Optical vibrations at Γ in cm⁻¹: 144 (×3). Its kinetic energy is 52% Cl and 48% K. In a polar crystal these are the transverse frequencies.", "Each element's frequency in cm⁻¹, if one of its atoms moved in every primitive cell, all in step, with the other atoms held, as a root mean square over sites and directions: K 99 and Cl 104. The root mean square of all the frequencies at Γ, with the three acoustic ones as zero, is 102 cm⁻¹."]}, "run_times": {"this_calculation": ["Our DFT code, r²SCAN0 DFPT Γ-point phonons with their ground state (2 atoms, 5×5×5 k-mesh): 14 s on 16 vCPUs (Intel Xeon)."]}}